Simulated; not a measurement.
{"formula": "Cs2ZnFe3F12", "space_group": "C2/m", "property": "effective masses", "method": {"name": "r²SCAN+U without spin–orbit coupling or phonons, as the bare bands' conductivity masses, averaged over each edge's carriers at 300 K", "program": "The DFT code and BoltzTraP2 26.3.1"}, "notes": ["A carrier's mass is the harmonic mean over directions.", "The distance to the next band is the least at one k-point, among the states within 0.1 eV of the edge.", "The masses are averaged over magnetic domains.", "A density-of-states mass is that of one band with both spins which would hold as many carriers.", "The moments are held in their order, which a real crystal may have lost at 300 K. Another order, even of nearly the same energy, can halve or double a heavy mass.", "Values are capped at 50 mₑ. A heavier mass is only rough, and the interpolation's noise can make it far too light.", "These masses can depend strongly on the U, and with the same U two codes differed by a quarter in one of our tests. Real carriers in such a crystal may hop as small polarons, which are left out.", "Coordinates of k are in the reciprocal axes of the conventional cell.", "The remaining notes are on the crystal's structure and ground state.", "In our tests on five chlorides and bromides, the gap in r²SCAN with a U was up to 1.5 eV too narrow. We have tested no fluoride, whose gap may be several eV too narrow.", "r²SCAN+U can choose the wrong magnetic order, or give one to a crystal that really has none.", "With a U, an order of the d orbitals can distort a crystal far more than it really does."], "caution": "Some of these results are doubtful; see the notes after them.", "structure": {"cell": {"a": 12.767, "b": 7.476, "c": 7.31, "beta": 124.74}, "sites": [["Cs", "4i", 0.3715, 0, 0.6242], ["Zn", "2a", 0, 0, 0], ["Fe", "2c", 0, 0, 0.5], ["Fe", "4e", 0.25, 0.25, 0], ["F", "4i", 0.0738, 0, 0.3242], ["F", "4i", 0.3069, 0, 0.045], ["F", "8j", 0.126, 0.1976, 0.063], ["F", "8j", 0.1272, 0.2104, 0.6876]], "relaxed_in": "r²SCAN+U (U = 2.5 eV on Fe)", "starting_structure": "a calculated one from the Alexandria database"}, "values": {"electron_mass_mₑ": "over 50", "electron_masses_by_direction_mₑ": {"along b": "over 50", "at 26° from the normal to the ab plane": "over 50", "at 6° from [10−1]": "over 50"}, "electron_density_of_states_mass_mₑ": 31, "effective_density_of_conduction_states_at_300_K_per_cm3": 4.3e+21, "conduction_bottom_at": "zone-boundary point k = (0.5, 0.5, −0.5)", "distance_to_the_next_conduction_band_of_its_spin_eV": 0.01, "distance_to_the_conduction_bottom_of_the_other_spin_eV": 0.01, "hole_mass_mₑ": 28, "hole_masses_by_direction_mₑ": {"at 20° from the normal to the ab plane": 13, "along b": 37, "along [10−1]": "over 50"}, "hole_density_of_states_mass_mₑ": 13, "effective_density_of_valence_states_at_300_K_per_cm3": 1.2e+21, "valence_top_at": "zone-boundary point k = (0.5, 0.5, 0)", "distance_to_the_next_valence_band_of_its_spin_eV": 2.7, "distance_to_the_valence_top_of_the_other_spin_eV": 1.63}, "ground_state": {"method": "r²SCAN+U", "program": "dft", "energy_above_hull_meV_per_atom": 2, "magnetic_order": "ferrimagnetic", "kind_of_order_is_decided_in_this_method": false}, "notes_on_the_results": {"notes": ["Electrons, whose edge lies at the zone-boundary point k = (0.5, 0.5, −0.5): 130 mₑ along b, 270 at 26° from the normal to the ab plane and 810 at 6° from [10−1], with a harmonic mean of 240. Their density-of-states mass, that of one band with both spins which would hold as many carriers as all their valleys do, is 30.9 mₑ. At the edge's own wavevector, the next band of its spin lies 0.04 eV higher. Among the states within 0.1 eV of the edge, that vertical distance falls to about 0.01 eV. The other spin's edge lies about 0.01 eV higher.", "The valence band comes within 0.02 eV of its top at the zone-boundary point k = (0.5, 0.5, −0.5) too.", "Holes, whose edge lies at the zone-boundary point k = (0.5, 0.5, 0): 12.7 mₑ at 20° from the normal to the ab plane, 37.4 along b and 14000 along [10−1], with a harmonic mean of 28.5. Their band comes within 0.02 eV of that edge at the zone-boundary point k = (0.5, 0.5, −0.5), where the gap counts as direct. Their density-of-states mass, that of one band with both spins which would hold as many carriers as all their valleys do, is 12.9 mₑ. At the edge's own wavevector, the next band of its spin lies 2.77 eV lower. Among the states within 0.1 eV of the edge, that vertical distance falls to about 2.70 eV. The other spin's edge lies about 1.63 eV lower.", "HSE06 puts the conduction bottom at zone-boundary point k = (0.5, 0.5, 0), so the electrons' masses may differ from these.", "The gap of these bands, 0.67 eV, is well under HSE06's, 1.24, but HSE06 can overstate the gaps of such compounds, so either may be the nearer.", "The remaining notes are on the crystal's structure and ground state.", "The crystal's relaxation began in space group R-3m with 18 atoms in the primitive cell, and didn't keep that symmetry.", "The magnetic order is undecided, since the lowest states are too close to rank with confidence.", "The gap depends on the order: in r²SCAN+U and on the same k-points, another state, with opposed spins and no net moment, has a gap that is 0.05 eV wider."], "on_the_method": {"known_error": "We have no test on magnets or on bands as narrow as its electrons' and holes', whose masses depend strongly on the functional and the U, and whose real carriers often hop as small polarons."}}, "run_times": {"this_property": ["r²SCAN+U single point with band energies, 4 runs (18 atoms, 144 k-points, spin-polarised): from 47 s (bands at 112 k-points) to 1.9 min (bands at 320 k-points) on 16 vCPUs (Intel Xeon), summing to 4.7 min.", "BoltzTraP2, band interpolation and Boltzmann transport (18 atoms, 7 bands, 151 irreducible k-points): 4 s on 4 vCPUs (Intel Xeon).", "Together these used 75 vCPU-minutes."]}}